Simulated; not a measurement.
{"formula": "C14H18BrNOS", "space_group": "P2_1", "property": "effective masses", "method": {"name": "r²SCAN+rVV10 without spin–orbit coupling or phonons, as the bare bands' conductivity masses, averaged over each edge's carriers at 300 K", "program": "The DFT code and BoltzTraP2 26.3.1"}, "notes": ["A carrier's mass is the harmonic mean over directions.", "The distance to the next band is the least at one k-point, among the states within 0.1 eV of the edge.", "Values are capped at 50 mₑ. A heavier mass is only rough, and the interpolation's noise can make it far too light.", "Coordinates of k are in the reciprocal axes of the conventional cell.", "The remaining notes are on the crystal's structure and ground state.", "In a crystal of molecules, the gap in r²SCAN+rVV10 was typically 35 to 45% narrower than by G₀W₀ in our tests."], "caution": "Some of these results are doubtful; see the notes after them.", "values": {"electron_mass_mₑ": 2.6, "electron_masses_by_direction_mₑ": {"along b": 0.87, "at 22° from [101]": "over 50", "at 12° from [10−1]": "over 50"}, "electron_density_of_states_mass_mₑ": 4.2, "effective_density_of_conduction_states_at_300_K_per_cm3": 2.2e+20, "conduction_bottom_at": "zone-boundary point k = (0.5, 0, −0.5)", "distance_to_the_next_conduction_band_eV": 0.08, "hole_mass_mₑ": 8.0, "hole_masses_by_direction_mₑ": {"along b": 2.9, "at 9° from the normal to the ab plane": "over 50", "at 9° from a": "over 50"}, "hole_density_of_states_mass_mₑ": 10, "effective_density_of_valence_states_at_300_K_per_cm3": 8.2e+20, "valence_top_at": "zone-boundary point k = (0.5, 0.5, −0.5)", "distance_to_the_next_valence_band_eV": 0.0}, "structure": {"cell": {"a": 11.1, "b": 4.901, "c": 13.128, "beta": 92.37}, "sites": [["C", "2a", 0.0467, 0, 0.2354], ["C", "2a", 0.0342, 0.636, 0.1131], ["C", "2a", 0.0779, 0.5228, 0.7678], ["C", "2a", 0.0911, 0.154, 0.8903], ["C", "2a", 0.1046, 0.8077, 0.1761], ["C", "2a", 0.1184, 0.1262, 0.5321], ["C", "2a", 0.1457, 0.3482, 0.8305], ["C", "2a", 0.2018, 0.9202, 0.4842], ["C", "2a", 0.2403, 0.7955, 0.1821], ["C", "2a", 0.2997, 0.7678, 0.0827], ["C", "2a", 0.3076, 0.8304, 0.5541], ["C", "2a", 0.3836, 0.9407, 0.0528], ["C", "2a", 0.391, 0.0671, 0.5803], ["C", "2a", 0.4261, 0.661, 0.3191], ["H", "2a", 0.042, 0.174, 0.4801], ["H", "2a", 0.0998, 0.1366, 0.2842], ["H", "2a", 0.0761, 0.4836, 0.0662], ["H", "2a", 0.0818, 0.0486, 0.6027], ["H", "2a", 0.1215, 0.6759, 0.7228], ["H", "2a", 0.1453, 0.0187, 0.9387], ["H", "2a", 0.1643, 0.318, 0.5506], ["H", "2a", 0.1501, 0.7406, 0.4593], ["H", "2a", 0.2381, 0.0073, 0.415], ["H", "2a", 0.2755, -0.0249, 0.2223], ["H", "2a", 0.2741, 0.5934, 0.0353], ["H", "2a", 0.2757, 0.7414, 0.6247], ["H", "2a", 0.3583, 0.6697, 0.5167], ["H", "2a", 0.3448, 0.2239, 0.6229], ["H", "2a", 0.4107, 0.1148, 0.0996], ["H", "2a", 0.4266, 0.915, -0.0192], ["H", "2a", 0.4205, 0.162, 0.5098], ["H", "2a", 0.4888, 0.2754, 0.3466], ["O", "2a", 0.4412, 0.9089, 0.3229], ["N", "2a", 0.5039, 0.4778, 0.3586], ["S", "2a", 0.2903, 0.509, 0.2648], ["Br", "2a", 0.3167, 0.3787, 0.8326]], "relaxed_in": "r²SCAN+rVV10", "starting_structure": "a measured one from the Crystallography Open Database"}, "ground_state": {"method": "r²SCAN+rVV10", "program": "dft", "energy_above_hull_meV_per_atom": 180, "magnetic_order": "none"}, "notes_on_the_results": {"notes": ["Electrons, whose edge lies at the zone-boundary point k = (0.5, 0, −0.5): 0.87 mₑ along b, 84 at 22° from [101] and 360 at 12° from [10−1], with a harmonic mean of 2.57. Their density-of-states mass, with all bands and valleys, is 4.24 mₑ. At the edge's own wavevector, the next band lies 0.12 eV higher. Among the states within 0.1 eV of the edge, that vertical distance falls to about 0.08 eV.", "Holes, whose edge lies at the zone-boundary point k = (0.5, 0.5, −0.5): 2.87 mₑ along b, 60 at 9° from the normal to the ab plane and 89 at 9° from a, with a harmonic mean of 7.96. Their density-of-states mass, with all bands and valleys, is 10.3 mₑ. Two bands meet at the edge, to within 5 meV.", "The remaining notes are on the crystal's structure and ground state.", "The crystal's relaxation moved far from the starting structure.", "Its volume ends 10% smaller and its cell's c ends 8% shorter than in the measured structure from which it began. The calculation leaves out thermal and zero-point expansion."], "on_the_method": {"known_error": "We have no test on crystals of molecules or on bands as narrow as its holes', whose masses depend strongly on the functional, and whose real carriers often hop as small polarons."}}, "run_times": {"this_property": ["r²SCAN+rVV10 single point with band energies, 6 runs (72 atoms, 12 k-points): from 10 s (bands at 1 k-point) to 3.0 min (bands at 320 k-points) on 16 vCPUs, summing to 9.8 min.", "BoltzTraP2, band interpolation and Boltzmann transport (72 atoms, 8 bands, 444 irreducible k-points): 4 s on 4 vCPUs (AMD EPYC).", "Together these used 2.6 vCPU-hours."]}}